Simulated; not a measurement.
{"formula": "Li3AuO3", "space_group": "P4_2/mnm", "property": "elastic stiffness", "method": {"name": "r²SCAN, from the stresses under strains of about 1% with the atoms relaxed, at 0 K", "program": "dft", "known_error": "In our tests of r²SCAN on semiconductors and insulators without moments, the bulk modulus was typically 6% from the measured one (167 crystals), and the shear modulus 4%, mostly too high (57)."}, "notes": ["The constants are the independent ones, in Voigt's notation, with x along a and y in the plane of a and b.", "The first three moduli are a polycrystal's, as Hill's means of Reuss's and Voigt's bounds, and they give the sound speeds and the Debye temperature. The hydrostatic bulk modulus is a single crystal's, in the limit of zero pressure. The minimum conductivity is Cahill's estimate of what vibrations alone would carry in the same solid fully disordered, at high temperature, and isn't the crystal's.", "An elastically stable crystal can still have unstable vibrations.", "The values leave out spin–orbit coupling.", "The remaining notes are on the crystal's structure and ground state.", "In our tests on compounds of Rh, Ir, Pd, Pt or Au with oxygen or a halogen, the gap in r²SCAN was typically 30 to 50% narrower than HSE06's, which may itself be too wide."], "values": {"bulk_modulus_GPa": 82.2, "shear_modulus_GPa": 35.4, "young_modulus_GPa": 93.0, "poisson_ratio": 0.31, "elastically_stable": true, "elastic_constants_GPa": {"C11": 128, "C12": 54.2, "C13": 63.9, "C33": 119, "C44": 32.7, "C66": 50.7}, "density_g_per_cm3": 5.98, "hydrostatic_bulk_modulus_GPa": 82.2, "bulk_modulus_bounds_GPa": [82.2, 82.2], "shear_modulus_bounds_GPa": [34.7, 36.1], "universal_anisotropy_index": 0.2, "bulk_over_shear_modulus": 2.32, "young_moduli_along_x_y_z_GPa": [89.7, 89.7, 74.6], "linear_compressibilities_along_x_y_z_per_TPa": [4.08, 4.08, 4.01], "longitudinal_sound_speed_km_per_s": 4.65, "transverse_sound_speed_km_per_s": 2.44, "mean_sound_speed_km_per_s": 2.72, "debye_temperature_K": 370, "minimum_lattice_thermal_conductivity_W_per_m_K": 1.1}, "measured": ["Measured: density 5.93 g/cm³ (powder, from unit cell)."], "structure": {"cell": {"a": 9.11, "c": 3.56}, "sites": [["Li", "4f", 0.1674, 0.1674, 0], ["Li", "8i", 0.1411, 0.5917, 0], ["Au", "4f", 0.3819, 0.3819, 0], ["O", "4g", 0.3931, 0.6069, 0], ["O", "8i", 0.1636, 0.381, 0]], "relaxed_in": "r²SCAN", "starting_structure": "a measured one from the Crystallography Open Database"}, "ground_state": {"method": "r²SCAN", "program": "dft", "energy_above_hull_meV_per_atom": 0, "magnetic_order": "none"}, "run_times": {"this_property": ["r²SCAN relaxation in a fixed cell for the elastic constants, 5 runs (28 atoms, 72 k-points): from 14 s (4 steps) to 39 s (5 steps) on 16 vCPUs (AMD EPYC), summing to 1.7 min."]}}